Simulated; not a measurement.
{"formula": "Gd7Ti8O26", "space_group": "P1", "property": "refractive index and optical absorption", "method": {"name": "r²SCAN+U by independent particles, moved to HSE06's gap, without excitons, local fields, phonons or spin–orbit coupling", "program": "dft", "known_error": "We have no test on magnets, and in our tests on 54 other crystals with direct gaps over 1.2 eV, it missed the refractive index measured below the gap by 3% on average."}, "notes": ["In a magnet one shift for all transitions is crude, and those within an ion's own shell, which colour many such crystals, are missing. r²SCAN+U misplaces the f levels of Gd, so the transitions from or to them are unreliable.", "HSE06 can hold up moments and open a false gap in a compound that is really a metal, as many with one d electron or a mixed valence are.", "The onsets share the error of HSE06's gap. In our tests on 44 magnetic insulators of 3d metals, HSE06 missed the measured gap, mostly an edge of absorption, by 0.7 eV on average, and was usually too wide.", "Coordinates of k are in the reciprocal axes of the conventional cell.", "The remaining notes are on the crystal's structure and ground state.", "In our tests on oxides, the gap in r²SCAN with a U missed measured ones by 0.5 eV on average, and was about as often too wide as too narrow.", "r²SCAN+U can choose the wrong magnetic order, or give one to a crystal that really has none."], "caution": "Some of these results are doubtful; see the notes after them.", "structure": {"cell": {"a": 7.191, "b": 7.257, "c": 10.25, "alpha": 89.46, "beta": 88.88, "gamma": 89.79}, "sites": [["Gd", "1a", 0, 0, 0], ["Gd", "1a", -0.01, 0.5085, 0.0003], ["Gd", "1a", 0.2204, 0.7599, 0.2679], ["Gd", "1a", 0.2523, 0.2314, 0.7361], ["Gd", "1a", 0.502, 0.5254, 0.5028], ["Gd", "1a", 0.5337, 0.0123, 0.4724], ["Gd", "1a", 0.762, 0.2563, 0.7324], ["Ti", "1a", 0.0127, 0.0138, 0.4963], ["Ti", "1a", 0.0336, 0.5167, 0.519], ["Ti", "1a", 0.2585, 0.7704, 0.756], ["Ti", "1a", 0.2606, 0.2604, 0.2432], ["Ti", "1a", 0.4993, 0.0238, 0.9956], ["Ti", "1a", 0.5064, 0.4722, 0.982], ["Ti", "1a", 0.7493, 0.7701, 0.7474], ["Ti", "1a", 0.751, 0.229, 0.2215], ["O", "1a", 0.0024, 0.2583, 0.8686], ["O", "1a", 0.0036, 0.7472, 0.8107], ["O", "1a", 0.0081, 0.2537, 0.1614], ["O", "1a", 0.0166, 0.7525, 0.1141], ["O", "1a", 0.0171, 0.7595, 0.4421], ["O", "1a", 0.0169, 0.2606, 0.5824], ["O", "1a", 0.1809, 0.4519, 0.3701], ["O", "1a", 0.2121, 0.0611, 0.3723], ["O", "1a", 0.2097, 0.9608, 0.6237], ["O", "1a", 0.2241, 0.5492, 0.629], ["O", "1a", 0.2888, 0.966, 0.8728], ["O", "1a", 0.3082, 0.0395, 0.1279], ["O", "1a", 0.3173, 0.4584, 0.1225], ["O", "1a", 0.3157, 0.5828, 0.8847], ["O", "1a", 0.4899, 0.7541, 0.3687], ["O", "1a", 0.4988, 0.2551, 0.8935], ["O", "1a", 0.5073, 0.2522, 0.6104], ["O", "1a", 0.5087, 0.7586, 0.6693], ["O", "1a", 0.5129, 0.2699, 0.3184], ["O", "1a", 0.7107, 0.9563, 0.8696], ["O", "1a", 0.7061, 0.0389, 0.118], ["O", "1a", 0.7012, 0.4356, 0.1082], ["O", "1a", 0.7041, 0.5587, 0.868], ["O", "1a", 0.7939, 0.542, 0.601], ["O", "1a", 0.8024, 0.9643, 0.6182], ["O", "1a", 0.8225, 0.1113, 0.3809]], "relaxed_in": "r²SCAN+U (U = 1.4 eV on Ti)", "starting_structure": "a calculated one from the Materials Project"}, "values": {"refractive_index_at_long_wavelengths": 2.16, "electronic_permittivity": 4.68, "refractive_index_at_589_nm": 2.32, "refractive_index_at_589_nm_by_polarisation": {"at 22° from a": 2.28, "at 28° from c": 2.29, "at 19° from b": 2.38}, "birefringence_at_long_wavelengths": 0.046, "birefringence_at_589_nm": 0.105, "abbe_number": null, "onset_of_direct_absorption_at_1_per_μm_eV": 2.13, "onset_above_band_gap_eV": 0.04, "onset_of_direct_absorption_at_10_per_μm_eV": 4.57, "direct_absorption_at_589_nm_per_μm": 0.53, "efficiency_of_an_ideal_solar_cell_0.5_μm_thick_by_direct_absorption_percent": 15.1}, "ground_state": {"method": "r²SCAN+U", "program": "dft", "energy_above_hull_meV_per_atom": 74, "magnetic_order": "ferrimagnetic", "kind_of_order_is_decided_in_this_method": false}, "notes_on_the_results": {"notes": ["Every transition is moved up by 0.77 eV, which makes the least direct gap 2.10 eV, as in HSE06. That is also its band gap, to within 0.02 eV.", "The transition across r²SCAN+U's least direct gap, at a point near k = (0.28, 0, 0.16), is weak: its Kane energy 2|p|²/m is 0.01 eV, as a mean over polarisations. The first transition at that point whose mean Kane energy is 1 eV or more lies 2.76 eV higher.", "Some polarisation reaches 1 per μm at 2.10 eV, and each has done so by 2.39 eV. But they don't all reach it at once until 4.37 eV.", "Up to 9 eV, the mean ε₂, smoothed by 0.1 eV, has peaks of 0.40 at 2.3 eV and 5.8 at 5.2 eV.", "Light of 589 nm lies above the direct gap, so the index there is the real part of a complex one, which we haven't tested and which can change fast with the wavelength. The mean index rises by 0.0016 from 656 to 486 nm, for an Abbe number of 848.4, which doesn't count, since the crystal absorbs at or near those wavelengths.", "Sunlight (AM1.5G) offers 12.7 mA/cm² above the band gap of 2.09 eV, of which a film 500 nm thick on a mirror, with no reflection at its front, absorbs 9.2. With only the radiative loss of a perfect absorber with that gap, a film's efficiency would be 15.1%.", "The remaining notes are on the crystal's structure and ground state.", "The magnetic order is undecided, since the lowest states are too close to rank with confidence."]}, "run_times": {"this_property": ["HSE06 single point with band energies (41 atoms, 18 k-points, bands at 9 k-points, spin-polarised): 4.7 min on 32 vCPUs (AMD EPYC).", "r²SCAN+U single point with independent-particle optics, 2 runs (41 atoms, 72 k-points, spin-polarised): 14 min (1 k-point for the optics, 176 empty bands) and 80 min (241 empty bands, k·p interpolation between the k-points) on 16 vCPUs (AMD EPYC).", "Together these used 27 vCPU-hours."]}}